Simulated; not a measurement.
{"formula": "Hf4AuInC2", "space_group": "P-6m2", "property": "optical response and colour of a metal", "method": {"name": "r²SCAN", "program": "dft", "known_error": "In our tests on 21 metals, its reflectance near 633 nm missed the measured one by 4 percentage points in the median, but by 19 to 28 in copper, TiN and AuAl₂, and in an earlier test by 38 in VN."}, "notes": ["The spectrum is that of independent particles, without local fields or spin–orbit coupling. The free electrons' damping isn't calculated, but taken as 0.1 eV. The transitions between bands are smeared by 0.1 eV, and their lifetimes, which would smooth peaks and dips, are left out.", "A reflectance is a flat surface's at normal incidence, and the colour is that of its mirror reflection in daylight. They and ε are means over polarisations. The film is free-standing and has that mean ε, and the sunlight is AM1.5G. The sphere is far smaller than the wavelength, and a value for a range is a mean over photon energy. The dip is the lowest clear local minimum from 390 to 750 nm, and its place is only rough.", "The lowest plasmon is taken as the first energy at which ε₁ rises through zero with an ε₂ under 2, or under 5 if that zero is sharp. The strongest peak of energy loss can lie far higher. Over 8 eV ε₁ often grazes zero, so the plasmon can be many eV wide, and another zero could have counted. Its energy hasn't been tested against measurement."], "values": {"unscreened_plasma_energy_of_free_electrons_eV": 4.04, "least_unscreened_plasma_energy_over_polarisations_eV": 2.24, "polarisation_of_plasmon_and_onset": "across c", "lowest_plasmon_eV": 14.81, "interband_onset_eV": null, "reflectance_percent": {"450 nm": 40, "550 nm": 47, "633 nm": 47, "650 nm": 47}, "permittivity_at_633_nm": {"ε1": 1.6, "ε2": 14}, "dip_in_reflectance": {"wavelength_nm": 470, "reflectance_percent": 38}, "interband_ε2": {"0.5 eV": 32, "0.75 eV": 33, "1 eV": 34, "1.25 eV": 20, "1.5 eV": 21, "2 eV": 14, "3 eV": 12, "5 eV": 9.1}, "colour_CIELAB": {"L*": 74, "a*": -2, "b*": 7, "C*": 7}, "sunlight_absorbed_by_an_opaque_piece_percent": 47, "daylight_through_a_10_nm_film_percent": 32, "width_of_hyperbolic_range_eV": 0.0, "absorption_of_a_small_sphere_in_water_um2_per_um3": {"400 to 700 nm": 17, "700 to 1350 nm": 6.0}, "mean_interband_ε2_from_800_to_2500_nm": 28}, "structure": {"cell": {"a": 3.296, "c": 14.435}, "sites": [["Hf", "2g", 0, 0, 0.328], ["Hf", "2h", "1/3", "2/3", 0.1547], ["Au", "1a", 0, 0, 0], ["In", "1d", "1/3", "2/3", 0.5], ["C", "2i", "2/3", "1/3", 0.2438]], "relaxed_in": "r²SCAN", "starting_structure": "a calculated one from the Open Quantum Materials Database"}, "ground_state": {"method": "r²SCAN", "program": "dft", "energy_above_hull_meV_per_atom": 55, "magnetic_order": "none"}, "notes_on_the_results": {"notes": ["The free electrons' plasma energy is 4.04 eV (4.7 across c and 2.2 along c). The plasmon is given for light polarised across c, where the crystal conducts best. That polarisation's ε₁ first rises through zero at 2.12 eV, but with an ε₂ of 14 that is too damped to count as a plasmon. The lowest zero that is sharp, or has little loss, is the plasmon at 14.81 eV.", "For light polarised across c, the ε₂ of the transitions between bands is already over 1 at 0.3 eV, the lowest energy that is looked at, so no onset is given. A clear window, in which it stays under 1 just above the plasmon, is looked for only where the plasmon lies under 5 eV.", "At 633 nm, by axis, ε is −0.97 + 14i across c and 6.7 + 13i along c. Depending on the polarisation, it reflects 49% across c and 41% along c, a contrast of 8 points.", "Between 0.5 and 5 eV, a small sphere of it in water absorbs with its most prominent peak at 2.52 eV, where its cross-section for each volume is 21 μm² per μm³ and ε is −0.42 + 9.9i for the polarisation that absorbs most. By 5 eV that cross-section has risen further, to 49. The sphere's plasmon needs ε₁ near −3.5 and a small ε₂.", "From 4.92 eV to 6.50 eV, ε₁ is negative for one polarisation and positive for another, and that is the widest of several such stretches. But to count as hyperbolic it has to be larger in size than ε₂ in both, and no such range is 0.05 eV wide. Within that stretch it comes nearest at 6.00 eV, where ε is −1.6 + 6.6i across c and 2.1 + 8.9i along c."]}, "run_times": {"this_property": ["r²SCAN single point with independent-particle optics (8 atoms, 507 k-points, 134 bands, k·p interpolation between the k-points): 74 s on 4 vCPUs (AMD EPYC)."]}}